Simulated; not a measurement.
{"formula": "Ca11Al14O32", "space_group": "C2", "property": "point defect", "of": {"defect": "Cl on O's site", "site": ["O", "4c", 0.2189, 0.2957, 0.6302]}, "method": {"name": "HSE06 supercell at one k-point, with the atoms held where r²SCAN left them after a search in PBEsol, and corrected for its size", "program": "VASP 6.6.1, with our DFT code for the band gap and the permittivities, and pydefect 0.10.1 for the correction", "known_error": "Twenty donors' levels were 0.13 eV from measured ones on average, but the eight deeper than 0.1 eV were 0.3 off and the worst 1.2."}, "notes": ["Charges from +1 to −1 were calculated, in a supercell of 57 atoms whose images lie 10.4 Å apart. There, at one mean-value k-point, away from Γ, VASP relaxed eleven defect structures with PBEsol, and then, with r²SCAN, the best at each charge that the defect held. A relaxation stops, often at its first step in the second functional, once it is predicted to gain under 4 meV more in the first or 8 meV in the second, and that gain is counted. One that runs out of steps may have up to 50 meV left. The size correction (after Kumagai and Oba) uses a static permittivity of 5.8 to 6.3 by axis. Of three sites it is on the one that is lowest at a charge of +1, by 2.05 and 2.37 eV in PBEsol. Its other charges were started only there, and on another site its levels may differ. Of the 16 sites that O has, only three were calculated.", "The remaining notes are on the crystal's structure and ground state.", "The gap in r²SCAN is typically 20 to 30% too narrow, by our tests."], "caution": "Some of these results are doubtful; see the notes after them.", "values": {"host_band_gap_eV": 4.9, "stable_charges": [1, -1], "transition_levels": [{"charges": "+1/-1", "above_valence_band_eV": 4.18, "below_conduction_band_eV": 0.72}]}, "structure": {"cell": {"a": 16.972, "b": 11.986, "c": 11.945, "beta": 134.74}, "sites": [["Ca", "2a", 0, 0, 0], ["Ca", "2a", 0, 0.4742, 0], ["Ca", "2b", 0, 0.7275, 0.5], ["Ca", "4c", 0.1124, 0.8637, 0.8609], ["Ca", "4c", 0.1338, 0.3558, 0.3882], ["Ca", "4c", 0.2477, 0.1111, 0.6321], ["Ca", "4c", 0.2499, 0.6098, 0.8871], ["Al", "2a", 0, 0.7359, 0], ["Al", "2b", 0, 0.9886, 0.5], ["Al", "4c", 0.017, 0.5936, 0.2498], ["Al", "4c", 0.0176, 0.1269, 0.2868], ["Al", "4c", 0.1255, 0.3592, 0.8735], ["Al", "4c", 0.2263, 0.8772, 0.2124], ["Al", "4c", 0.2325, 0.8434, 0.7496], ["Al", "4c", 0.2492, 0.6098, 0.6251], ["O", "4c", 0.0325, 0.2602, 0.7382], ["O", "4c", 0.0434, 0.4652, 0.8492], ["O", "4c", 0.0556, 0.6449, 0.1548], ["O", "4c", 0.0622, 0.0582, 0.4525], ["O", "4c", 0.0644, 0.6787, 0.748], ["O", "4c", 0.0683, 0.0458, 0.8844], ["O", "4c", 0.0948, 0.8274, 0.034], ["O", "4c", 0.1008, 0.8968, 0.6555], ["O", "4c", 0.1475, 0.5534, 0.436], ["O", "4c", 0.1497, 0.1633, 0.3613], ["O", "4c", 0.1805, 0.4235, 0.2456], ["O", "4c", 0.1918, 0.0145, 0.2232], ["O", "4c", 0.1926, 0.7106, 0.6571], ["O", "4c", 0.2148, 0.4128, 0.8607], ["O", "4c", 0.2174, 0.3052, 0.0659], ["O", "4c", 0.2189, 0.2957, 0.6302]], "relaxed_in": "r²SCAN", "starting_structure": "a calculated one from the Materials Project"}, "ground_state": {"method": "r²SCAN", "program": "our DFT code", "energy_above_hull_meV_per_atom": 14, "magnetic_order": "none"}, "notes_on_the_results": {"notes": ["VASP then ran HSE06 on three of the defect's structures and on the perfect cell, with the atoms held. Those are the states that were stable in r²SCAN or might become so, and the hybrid hasn't tested any other charge. The valence-band top is the perfect cell's highest level, moved by r²SCAN's step from its k-point to the true top, and the gap of 4.9 eV is HSE06's by our DFT code.", "As the Fermi level rises through the gap, the defect's charge goes from +1 to −1. (+1/−1) lies 4.18 eV above the valence-band top and 0.72 eV below the conduction-band bottom. It takes more than one electron at once (negative U), and there the charge 0 lies 0.13 eV higher.", "Counting from the valence-band top, the study from r²SCAN's energies, in the same gap, has (+1/−1) at 4.10 eV.", "At a charge of +1, it has 1 Al at 2.14 Å and 2 Ca at 2.77 to 2.80 Å, where O had 1 Al at 1.70 Å and 2 Ca at 2.26 Å, and lies 1.0 Å off the site. At a charge of −1, it has 2 Ca at 2.78 to 2.82 Å and 6 O at 3.23 to 3.35 Å, where O had 1 Al at 1.70 Å, 2 Ca at 2.26 Å and 2 O at 2.92 to 3.27 Å (of which 1 Ca is now 3.76 Å away and 1 Al is now 3.49 Å away), and lies 2.8 Å off the site.", "At a charge of −1 it has moved so far that it is really an interstitial beside a vacancy. Only the nearest neighbours are listed, so longer bonds may be left out.", "HSE06 often makes so wide a gap too narrow, by a few tenths of an eV or, in the widest, by over 2 eV, so levels may lie further from one edge or both than is given, and one just inside the true gap may be missed."]}, "run_times": {"this_property": ["Our DFT code, r²SCAN single point (57 atoms, 16 k-points): 16 s on 16 vCPUs (AMD EPYC).", "Our DFT code, HSE06 single point (57 atoms, 2×2×2 k-mesh): 3.5 min on 32 vCPUs (AMD EPYC).", "Our DFT code, r²SCAN single point with band energies (57 atoms, 3×3×3 k-mesh, bands at 4 k-points): 28 s on 16 vCPUs (AMD EPYC).", "Our DFT code, r²SCAN DFPT Γ-point phonons, permittivity and Born charges with their ground state (57 atoms, 16 k-points, further k-points of its own for the field's response): 6.4 min on 16 vCPUs (AMD EPYC).", "pydefect, finite-size charge corrections, 12 runs: 1 to 3 s each on 4 vCPUs (AMD EPYC), summing to 24 s.", "Its runs, timed or not, include those on the perfect crystal, and the semilocal search for the defect's structures."]}}